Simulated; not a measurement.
{"formula": "AgGeSbO5", "space_group": "C2/c", "property": "relaxed structure and formation energy", "method": {"name": "r²SCAN", "program": "dft", "known_error": "On oxides and halides in our tests, it missed measured formation enthalpies by 0.07 eV per atom and volumes by 1% on average. Its competing phases and elements may have used any of our builds. Put on one zero, their energies agreed within 0.13 meV per atom in nine of ten, but about one magnetic run in fifty ended in another state."}, "notes": ["A learned potential took the relaxation's first steps, and DFT finished it. No distortion of lower symmetry was looked for, except any that an order of spins or orbitals brings, so the crystal may be unstable against one.", "The values with spin–orbit coupling rest on a further run, with no atom moved. All the others leave it out.", "The hull is built from a list of measured and predicted phases of these elements, in the same method. Most of those were relaxed by a learned potential and then loosely by DFT, which in a few left the potential's cell as it was.", "In our tests the cohesive energies of 22 transition metals missed by 0.4 eV per atom on average, and a compound carries its elements' errors in proportion.", "A label such as O1 counts that element's sites, in the structure's order.", "Our list of phases has no other structure of this formula, so none was compared.", "r²SCAN puts Cu's and Ag's filled d levels too high, so such a compound's gap is typically 0.8 to 1.5 eV too narrow, and can close."], "structure": {"cell": {"a": 6.84, "b": 8.999, "c": 7.301, "beta": 115.1}, "sites": [["Ag", "4e", 0, 0.3361, 0.25], ["Ge", "4e", 0, 0.6876, 0.25], ["Sb", "4a", 0, 0, 0], ["O", "4e", 0, 0.0754, 0.25], ["O", "8f", 0.1061, 0.2003, 0.6164], ["O", "8f", 0.1964, 0.4319, 0.9195]], "relaxed_in": "r²SCAN", "before_relaxation": {"source": "a calculated one from the Alexandria database", "space_group": "C2/c", "cell": {"a": 6.973, "b": 9.108, "c": 7.42, "beta": 115.63}, "sites": [["Ag", "4e", 0, 0.3357, 0.25], ["Ge", "4e", 0, 0.6879, 0.25], ["Sb", "4a", 0, 0, 0], ["O", "4e", 0, 0.0773, 0.25], ["O", "8f", 0.1062, 0.2007, 0.617], ["O", "8f", 0.196, 0.4329, 0.9189]]}}, "values": {"formation_energy_eV_per_atom": -1.384, "energy_above_hull_meV_per_atom": 17, "cohesive_energy_eV_per_atom": 4.32, "band_gap_eV": 0.89, "gap_is_direct": false, "least_direct_gap_eV": 0.95, "density_g_per_cm3": 6.24, "volume_Å3_per_atom": 12.72, "magnetic_order": "none", "formation_energy_with_spin_orbit_eV_per_atom": -1.377, "band_gap_with_spin_orbit_eV": 0.84, "least_direct_gap_with_spin_orbit_eV": 0.89, "dimensions_of_bonding": 3, "is_polar": false, "nearest_neighbours_Å": {"Ge–O": 1.76, "Sb–O": 1.95, "Ag–O": 2.35}, "neighbours": {"Ag": "7 O at 2.35 to 2.74 Å", "Ge": "4 O at 1.76 Å [GeO₄ tetrahedron, angles 104 to 112°]", "Sb": "6 O (2 at 1.95, 2 at 1.99 and 2 at 2.00 Å) [SbO₆ octahedron, angles 87 to 93°]", "O1": "2 Sb at 1.95 Å (139° apart) and 1 Ag at 2.35 Å", "O2": "1 Ge at 1.76 Å, 1 Sb at 1.99 Å (Ge–O–Sb 126°) and 2 Ag at 2.47 and 2.74 Å", "O3": "1 Ge at 1.76 Å, 1 Sb at 2.00 Å (Ge–O–Sb 142°) and 1 Ag at 2.51 Å"}, "shortest_distances_of_other_pairs_Å": {"Ag–Ge": 3.16, "Ge–Sb": 3.35, "Ag–Sb": 3.45, "Sb–Sb": 3.65, "Ge–Ge": 3.96}, "lowest_mixture_of_other_formulas": [{"formula": "AgSbO3", "space_group": "Fd-3m", "share_of_atoms": 0.625, "formation_energy_eV_per_atom": -1.151, "structure_is_from": "the Materials Project"}, {"formula": "GeO2", "space_group": "P4_2/mnm", "share_of_atoms": 0.375, "formation_energy_eV_per_atom": -1.818, "structure_is_from": "the Materials Project"}], "energy_above_that_mixture_meV_per_atom": 17}, "notes_on_the_results": {"notes": ["Through its 7 O, Ag shares edges with 2 Ag, 1 Ge and 4 Sb, and corners with 4 Ge. Through its 4 O, Ge shares an edge with 1 Ag, and corners with 4 Ag and 4 Sb. Through its 6 O, Sb shares edges with 4 Ag, and corners with 4 Ge and 2 Sb (Sb–O–Sb 139°).", "The formation energy is relative to fcc Ag, diamond Ge, rhombohedral Sb and O₂ molecules.", "No lower state came from starting with parallel or opposed spins.", "The band gap is indirect, from the zone-boundary point k = (0, 1, 0) to Γ. The least direct gap lies at Γ. Here k is in the reciprocal axes of the conventional cell."]}, "run_times": {"relaxation_and_ground_state": ["The learned potential PET-MAD, first guess at the structure, which DFT may not use (16 atoms): 15 s on 4 vCPUs (AMD EPYC).", "r²SCAN single point, 4 runs (16 atoms): from 10 s (63 k-points, light settings) to 19 s (63 k-points, spin-polarised, light settings) on 4 vCPUs (AMD EPYC), summing to 56 s.", "r²SCAN single point, 2 runs (16 atoms): 11 s (192 k-points) and 13 s (240 k-points) on 16 vCPUs (AMD EPYC).", "r²SCAN relaxation (16 atoms, 100 k-points, 6 steps): 12 s on 16 vCPUs (AMD EPYC).", "r²SCAN single point with band energies (16 atoms, 120 k-points, bands at 188 k-points): 14 s on 16 vCPUs (AMD EPYC).", "r²SCAN single point with band energies (16 atoms, 120 k-points, bands at 10 k-points): 11 s on 4 vCPUs (AMD EPYC).", "r²SCAN+SOC single point with band energies (16 atoms, 63 k-points, bands at 12 k-points): 15 s on 16 vCPUs (AMD EPYC).", "Together these used 23 vCPU-minutes."]}}